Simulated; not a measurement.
{"formula": "Ba4Ru3O10", "space_group": "Cmce", "property": "the elastic constants, and the bulk, shear and Young's moduli", "method": {"name": "small strains, starting from the crystal as relaxed in MS2", "program": "VASP 6.6.1", "run_in": "MS2", "as_run": ["VASP strained the relaxed crystal, in MS2."], "in_general": "The cell is strained slightly along each independent direction, its atoms are relaxed, and the elastic constants are read from the stresses, in the ground state's own method and magnetic order. The moduli are Hill's means for a dense polycrystal at 0 K. They say how a perfect crystal gives at first, and nothing of when it yields or breaks. Our DFT code, VASP or ABINIT gives the forces and stresses, and our own scripts fit the constants to them. Outside our DFT code they also relax the atoms, and they correct VASP's stress for its cutoff."}, "notes": ["VASP strained the relaxed crystal, in MS2."], "structure": {"cell": {"a": 5.795, "b": 13.19, "c": 13.055}, "sites": [["Ba", "8f", 0, 0.0341, 0.3614], ["Ba", "8f", 0, 0.2403, 0.1106], ["Ru", "4a", 0, 0, 0], ["Ru", "8f", 0, 0.1235, 0.8522], ["O", "8e", 0.25, 0.3787, 0.25], ["O", "8f", 0, 0.0344, 0.1527], ["O", "8f", 0, 0.2323, 0.3548], ["O", "16g", 0.2327, 0.1106, 0.9657]], "relaxed_in": "MS2", "starting_structure": "a calculated one from the Materials Project"}, "values": {"bulk_modulus_in_GPa": 107, "shear_modulus_in_GPa": 47, "Young's_modulus_in_GPa": 124}, "notes_on_the_results": {"notes": ["Elastic constants in GPa (atoms relaxed under strains of about 1%, x along a and y in the plane of a and b): C₁₁ = 178, C₁₂ = 75.1, C₁₃ = 68.2, C₂₂ = 178, C₂₃ = 81.0, C₃₃ = 160, C₄₄ = 50.4, C₅₅ = 48.0, C₆₆ = 42.7.", "A polycrystal, by Hill's mean: bulk modulus 107 GPa, shear modulus 47.5 GPa, Young's modulus 124 GPa, Poisson's ratio 0.31."]}, "run_times": {"this_calculation": ["The learned potential PET-OMat, finite-difference Hessian to precondition DFT's relaxation, 7 runs (34 atoms): 11 to 13 s each on 4 vCPUs (Intel Xeon), summing to 83 s.", "VASP, MS2 relaxation in a fixed cell for the elastic constants, 7 runs (34 atoms, 500 k-points, spin-polarised): from 1.8 h (4 steps) to 12 h (8 steps) on 32 vCPUs, summing to 57 h.", "VASP, MS2 single point for the elastic constants (34 atoms, 500 k-points, spin-polarised): 64 min on 32 vCPUs (Intel Xeon).", "Together these used 1863 vCPU-hours."]}}